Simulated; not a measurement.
{"formula": "C7H6NNaO3S2", "space_group": "P2_12_12_1", "property": "effective masses", "method": {"name": "r²SCAN+rVV10 without spin–orbit coupling or phonons, as the bare bands' conductivity masses, averaged over each edge's carriers at 300 K", "program": "The DFT code and BoltzTraP2 26.3.1"}, "notes": ["The layers lie in the ab plane.", "A carrier's mass is the harmonic mean over directions.", "The distance to the next band is the least at one k-point, among the states within 0.1 eV of the edge.", "A density-of-states mass gives the effective density of states at 300 K, and can lie under the conductivity mass where a band isn't parabolic.", "Values are capped at 50 mₑ. A heavier mass is only rough, and the interpolation's noise can make it far too light.", "Coordinates of k are in the reciprocal axes of the conventional cell.", "The remaining notes are on the crystal's structure and ground state.", "The gap in r²SCAN+rVV10 is typically 20 to 30% too narrow, by our tests."], "caution": "Some of these results are doubtful; see the notes after them.", "values": {"electron_mass_mₑ": 6.6, "electron_masses_by_direction_mₑ": {"along b": 2.9, "along a": 10, "along c": "over 50"}, "electron_mass_within_layers_mₑ": 4.5, "electron_density_of_states_mass_mₑ": 5.8, "effective_density_of_conduction_states_at_300_K_per_cm3": 3.5e+20, "conduction_bottom_at": "zone-boundary point k = (0, 0.5, 0.5)", "distance_to_the_next_conduction_band_eV": 0.0, "hole_mass_mₑ": 16, "hole_masses_by_direction_mₑ": {"along b": 6.7, "along a": 30, "along c": "over 50"}, "hole_mass_within_layers_mₑ": 11, "hole_density_of_states_mass_mₑ": 15, "effective_density_of_valence_states_at_300_K_per_cm3": 1.5e+21, "valence_top_at": "zone-boundary point k = (0.5, 0.5, 0)", "distance_to_the_next_valence_band_eV": 0.0}, "structure": {"cell": {"a": 4.602, "b": 7.447, "c": 26.122}, "sites": [["Na", "4a", 0.0012, 0.1716, 0.2454], ["C", "4a", 0.0285, 0.3087, 0.4472], ["C", "4a", 0.1048, 0.4413, 0.9023], ["C", "4a", 0.0969, 0.8321, 0.6294], ["C", "4a", 0.0898, 0.4706, 0.4718], ["C", "4a", 0.173, 0.6022, 0.8783], ["C", "4a", 0.1487, 0.2692, 0.3996], ["C", "4a", 0.2244, 0.4034, 0.9499], ["O", "4a", 0.1739, 0.9345, 0.299], ["O", "4a", 0.1988, 0.2489, 0.6873], ["O", "4a", 0.2093, 0.5827, 0.7771], ["N", "4a", 0.1701, 0.9088, 0.6739], ["H", "4a", 0.1141, 0.7119, 0.0347], ["H", "4a", 0.0392, 0.9197, 0.3281], ["H", "4a", -0.0047, 0.4974, 0.5091], ["H", "4a", 0.1744, 0.2783, 0.9691], ["H", "4a", 0.1009, 0.1447, 0.3802], ["H", "4a", 0.1339, 0.0629, 0.8143], ["S", "4a", 0.001, 0.0995, 0.6815], ["S", "4a", 0.2117, 0.6285, 0.6107]], "relaxed_in": "r²SCAN+rVV10", "starting_structure": "a measured one from the Crystallography Open Database"}, "ground_state": {"method": "r²SCAN+rVV10", "program": "dft", "energy_above_hull_meV_per_atom": 217, "magnetic_order": "none"}, "notes_on_the_results": {"notes": ["Electrons, whose edge lies at the zone-boundary point k = (0, 0.5, 0.5): 2.91 mₑ along b, 9.97 along a and 110 along c, with a harmonic mean of 6.63. Within the layers the mass runs from 2.91 mₑ along b to 9.97 along a, with a harmonic mean of 4.51. Their density-of-states mass, with all bands and valleys, is 5.80 mₑ. Two bands meet at the edge, to within 5 meV.", "Holes, whose edge lies at the zone-boundary point k = (0.5, 0.5, 0): 6.66 mₑ along b, 29.7 along a and 650 along c, with a harmonic mean of 16.2. Within the layers the mass runs from 6.66 mₑ along b to 29.7 along a, with a harmonic mean of 10.9. Their density-of-states mass, with all bands and valleys, is 15.3 mₑ. Four bands meet at the edge, to within 5 meV.", "The remaining notes are on the crystal's structure and ground state.", "Its volume ends 6% smaller than in the measured structure from which it began. The calculation leaves out thermal and zero-point expansion."], "on_the_method": {"known_error": "We have no test on bands as narrow as its electrons' and holes', whose masses depend strongly on the functional, and whose real carriers often hop as small polarons."}}, "run_times": {"this_property": ["r²SCAN+rVV10 single point with band energies, 5 runs (80 atoms, 15 k-points): from 17 s (bands at 4 k-points) to 4.8 min (bands at 320 k-points) on 16 vCPUs (AMD EPYC), summing to 13 min.", "BoltzTraP2, band interpolation and Boltzmann transport (80 atoms, 12 bands, 112 irreducible k-points): 3 s on 4 vCPUs (AMD EPYC).", "Together these used 3.4 vCPU-hours."]}}